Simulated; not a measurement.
{"formula": "Ti2Cr3Fe", "space_group": "R-3m", "property": "optical response and colour of a metal", "method": {"name": "r²SCAN", "program": "dft", "known_error": "In our tests on 21 metals, its reflectance near 633 nm missed the measured one by 4 percentage points in the median, but by 19 to 28 in copper, TiN and AuAl₂, and in an earlier test by 38 in VN."}, "notes": ["The spectrum is that of independent particles, without local fields or spin–orbit coupling. The free electrons' damping isn't calculated, but taken as 0.1 eV. The transitions between bands are smeared by 0.1 eV, and their lifetimes, which would smooth peaks and dips, are left out.", "A reflectance is a flat surface's at normal incidence, and the colour is that of its mirror reflection in daylight. They and ε are means over polarisations. The film is free-standing and has that mean ε, and the sunlight is AM1.5G. The sphere is far smaller than the wavelength, and a value for a range is a mean over photon energy.", "These are the figures of the magnetic order that is given, and can change much with that order. The plasma energy and colour can be far off if the moments are false. Its magnetic order, with its orbitals, has less symmetry than the structure, and so adds to any difference between polarisations. Domains, or warmth, would average that part out.", "The lowest plasmon is taken as the first energy at which ε₁ rises through zero with an ε₂ under 2, or under 5 if that zero is sharp. The strongest peak of energy loss can lie far higher. Over 8 eV ε₁ often grazes zero, so the plasmon can be many eV wide, and another zero could have counted. Its energy hasn't been tested against measurement.", "The remaining notes are on the crystal's structure and ground state.", "r²SCAN puts the magnetic metals Cr, Fe and Co too low in energy beside many of their compounds, so one that has been made can seem unstable, most of all where that element is among its competing phases.", "r²SCAN can give a metal moments that are too large, or that the real one lacks, and can choose the wrong order."], "caution": "The crystal's structure or ground state is in some doubt; see the notes after the results.", "structure": {"cell": {"a": 4.779, "c": 12.159}, "sites": [["Ti", "6c", 0, 0, 0.3746], ["Cr", "9d", 0.5, 0, 0.5], ["Fe", "3a", 0, 0, 0]], "relaxed_in": "r²SCAN", "starting_structure": "a calculated one from the Alexandria database"}, "values": {"unscreened_plasma_energy_of_free_electrons_eV": 3.84, "polarisation_of_plasmon_and_onset": "across c", "lowest_plasmon_eV": 10.34, "interband_onset_eV": null, "reflectance_percent": {"450 nm": 59, "550 nm": 62, "633 nm": 63, "650 nm": 63}, "permittivity_at_633_nm": {"ε1": 0.79, "ε2": 37}, "interband_ε2": {"0.5 eV": 43, "0.75 eV": 43, "1 eV": 44, "1.25 eV": 40, "1.5 eV": 43, "2 eV": 36, "3 eV": 21, "5 eV": 9.8}, "colour_CIELAB": {"L*": 83, "a*": 1, "b*": 3, "C*": 3}, "sunlight_absorbed_by_an_opaque_piece_percent": 38, "daylight_through_a_10_nm_film_percent": 13, "width_of_hyperbolic_range_eV": null, "absorption_of_a_small_sphere_in_water_um2_per_um3": {"400 to 700 nm": 9.8, "700 to 1350 nm": 3.0}, "mean_interband_ε2_from_800_to_2500_nm": 42}, "ground_state": {"method": "r²SCAN", "program": "dft", "energy_above_hull_meV_per_atom": 137, "magnetic_order": "ferrimagnetic", "kind_of_order_is_decided_in_this_method": false}, "notes_on_the_results": {"notes": ["The free electrons' plasma energy is 3.84 eV (4.0 across c and 3.4 along c). The plasmon is given for light polarised across c, where the crystal conducts best. That polarisation's ε₁ first rises through zero at 0.60 eV, but with an ε₂ of 49 that is too damped to count as a plasmon. The lowest zero that is sharp, or has little loss, is the plasmon at 10.34 eV.", "For light polarised across c, the ε₂ of the transitions between bands is already over 1 at 0.3 eV, the lowest energy that is looked at, so no onset is given. A clear window, in which it stays under 1 just above the plasmon, is looked for only where the plasmon lies under 5 eV.", "At 633 nm, by axis, ε is 1.7 + 37i across c and −1.0 + 38i along c.", "The absorption of a small sphere of it in water has no strong, clear peak between 0.5 and 5 eV, but rises to 44 μm² per μm³ by 5 eV. The sphere's plasmon needs ε₁ near −3.5 and a small ε₂.", "From 1.90 eV to 2.12 eV, ε₁ is negative for one polarisation and positive for another, and that is the widest of several such stretches. But to count as hyperbolic it has to be larger in size than ε₂ in both, and no such range is 0.05 eV wide. Within that stretch it comes nearest at 2.04 eV, where ε is 0.16 + 36i across c and −2.4 + 36i along c.", "The order of its spins splits polarisations that the structure makes alike, so its contrast between polarisations and any hyperbolic range may owe something to that order, and aren't given as values.", "The remaining notes are on the crystal's structure and ground state.", "The magnetic order is undecided, since the lowest states are too close to rank with confidence.", "In its magnetic order, a distortion strains the crystal by up to 2.5%, which is averaged out in the structure that is given."]}, "run_times": {"this_property": ["r²SCAN single point with independent-particle optics (6 atoms, 1,100 k-points, 100 bands, k·p interpolation between the k-points, spin-polarised): 74 s on 16 vCPUs (Intel Xeon)."]}}